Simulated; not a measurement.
{"reaction": "RhCp(CO)2 → RhCp(CO) + CO", "what": "Loss of CO from dicarbonyl(cyclopentadienyl)rhodium as a neutral molecule, in the gas", "ligands": {"Cp": "cyclopentadienyl", "CO": "carbonyl"}, "about": "Each species is calculated as one uncharged molecule in vacuum, in its lowest form found, whatever its form in a real solid, liquid or vapour. Molecules are chosen to fill series, and some have never been made.", "series": ["Loss of CO from MCp(CO)2 as a neutral molecule, in the gas", "Loss of L from RhCp(CO)L as a neutral molecule, in the gas", "Loss of CO from Rh(CO)2Z as a neutral molecule, in the gas", "Loss of CO from RhCp(CO)Z (Z neutral) as a neutral molecule, in the gas"], "method": {"program": "The DFT code, in Gaussian basis sets, with all electrons and scalar relativity (X2C).", "structures": "Shapes, conformers and spins were searched with the learned potential OrbMol-v2. The lowest few of each spin were then relaxed in PBE0-D3(BJ), which also gave the harmonic vibrations. That used x2c-TZVPPall on C and H, and the energies' basis on other atoms.", "energies": "Single points on those structures, each with a search for lower electronic states, in x2c-TZVPPall (quadruple zeta from K on) with added diffuse functions, and with no counterpoise correction. Open shells are unrestricted, and so is a singlet where that lowers it. Each species has the spin that is lowest in ωB97M-V, which is the main method. ωB97M(2) is a double hybrid. Its second-order term can fail badly for a partly filled d shell, above all in the first row.", "CCSD(T)": "On restricted Hartree–Fock orbitals, in x2c-TZVPPall, plus MP2's change on going to x2c-QZVPPall with added diffuse functions. Hf to Hg instead have cc-pwCVTZ-PP and cc-pwCVQZ-PP, with core potentials. The valence is correlated, with any shells just under it, and the rest is frozen. It isn't extrapolated to a complete basis.", "thermal_terms": "An ideal gas at 1 bar, of rigid rotors with PBE0-D3(BJ)'s unscaled harmonic vibrations. The entropy of modes under about 100 cm⁻¹ is damped by Grimme's formula. Only one conformer counts, so entropies and free energies of floppy molecules are rough. All the methods share these terms, and the spin–orbit shift.", "charges_and_bond_orders": "Intrinsic charges and spin populations come from the DFT code's own form of intrinsic atomic orbitals, and bond orders are Wiberg–Mayer indices in similar orbitals.", "spin_orbit_coupling": "Its shift is that of self-consistent two-component PBE0, in a triple-zeta basis with spin–orbit core potentials on heavy atoms. A light degenerate radical has its first-order lowering instead, and a free F, Cl or Br atom has its hydride's shift plus that lowering (an atom's from the DFT code's built-in PBE atom)."}, "check_against_measurements": "This reaction counts as unchecked, as the check had too few cases like it. On 25 measured binding enthalpies of neutral ligands (mostly CO on transition metals, and amines and ethers on group 13), ωB97M-V is off by a mean of 13 kJ/mol (12%), and misses the marks that were set beforehand.", "check_of_the_search": "Of 139 random reactions that were searched again, with 2.5 times the effort and other random starts, 0 of 263 species and 2 of 32 saddles came out over 4 kJ/mol lower. The largest fall in a barrier was 41 kJ/mol (13%). The reaction enthalpies moved by a mean of 0.1 kJ/mol (0.04%). That leaves out 1 whose repeat hadn't ended.", "doubts": ["Some of these results are doubtful; see the notes after them."], "products_less_reactants": {"enthalpy_at_298_K_kJ_per_mol": {"ωB97M-V": 209.9, "PBE0-D3(BJ)": 239.1, "r²SCAN-D4": 252.9, "ωB97M(2)": 235.4, "CCSD(T)": 226.8}, "agreement": "The 5 values agree on its sign. They span 43 kJ/mol, or 21% of ωB97M-V's.", "its_parts_kJ_per_mol": {"ωB97M-V electronic energy": 220.1, "spin–orbit shift": -0.9, "PBE0-D3(BJ) zero-point energy": -13.0, "heating to 298 K": 3.7}, "PBE0-D3(BJ)_entropy_at_298_K_J_per_mol_K": 155, "ωB97M-V_Gibbs_energy_at_1_bar_kJ_per_mol": {"298 K": 164, "500 K": 131, "700 K": 100}, "D3(BJ)_dispersion's_part_of_PBE0's_value_kJ_per_mol": 8.3}, "the_broken_bond_in_PBE0-D3(BJ)": {"ligand": "CO", "distances_Å": {"Rh–C": 1.846}, "bond_order": 1.02, "relaxed_force_constant_N_per_m": 335, "ligand's_intrinsic_charge_e": -0.08, "ligand's_Bader_charge_e": -0.14, "electronic_energy_to_part_the_unrelaxed_fragments_kJ_per_mol": 256, "their_relaxation_afterwards_kJ_per_mol": {"the rest": -5, "the ligand": -2}}, "ceilings_on_the_rate": {"method": "A rough ceiling, as no path was searched: the equilibrium constant, times the rate at which the two products would rejoin if every collision of hard spheres 5 Å across did so, and at most kT/h. A barrier to rejoining, a change of spin or the need to line up makes the real rate lower, perhaps by powers of ten. It's the forward rate alone, in the high-pressure limit, so a small molecule at a reactor's pressure can be far slower, and a surface far faster. The rates aren't checked against measurements, and an error of 10 kJ/mol changes one 8-fold at 300 °C. The methods share their entropies, whose error can be tenfold too, and isn't in the spread.", "200 °C": {"log10_of_the_rate_per_s": {"ωB97M-V": -5.1, "PBE0-D3(BJ)": -8.3, "r²SCAN-D4": -9.8, "ωB97M(2)": -7.9, "CCSD(T)": -7.0}, "spread_across_methods_in_powers_of_ten": 4.8, "in_ωB97M-V": {"set_by": "the products' parting", "ΔH_kJ_per_mol": 209, "log10_of_the_prefactor_of_exp(−ΔH/RT)_per_s": 18.0}}, "300 °C": {"log10_of_the_rate_per_s": {"ωB97M-V": -1.1, "PBE0-D3(BJ)": -3.7, "r²SCAN-D4": -5.0, "ωB97M(2)": -3.4, "CCSD(T)": -2.6}, "spread_across_methods_in_powers_of_ten": 3.9, "in_ωB97M-V": {"set_by": "the products' parting", "ΔH_kJ_per_mol": 209, "log10_of_the_prefactor_of_exp(−ΔH/RT)_per_s": 18.0}}, "400 °C": {"log10_of_the_rate_per_s": {"ωB97M-V": 1.8, "PBE0-D3(BJ)": -0.5, "r²SCAN-D4": -1.6, "ωB97M(2)": -0.2, "CCSD(T)": 0.4}, "spread_across_methods_in_powers_of_ten": 3.3, "in_ωB97M-V": {"set_by": "the products' parting", "ΔH_kJ_per_mol": 208, "log10_of_the_prefactor_of_exp(−ΔH/RT)_per_s": 17.9}}}, "species": [{"species": "RhCp(CO)2", "name": "dicarbonyl(cyclopentadienyl)rhodium", "formula": "C7H5O2Rh", "spin": "singlet", "spins_tried": ["singlet", "triplet"], "starts_relaxed": {"by the learned potential": 30, "by DFT, until clearly higher": 2}, "in_PBE0-D3(BJ)": {"bonds_to_the_centre": [{"ligand": "Cp", "count": 1, "binds": "by 5 of its 5 possible donor atoms", "distances_Å": {"Rh–C": [2.235, 2.237, 2.286, 2.288, 2.288]}, "sum_of_those_bonds'_orders": 0.95, "ligand's_intrinsic_charge_e": -0.37}, {"ligand": "CO", "count": 2, "distances_Å": {"Rh–C": 1.846}, "bond_order": 1.02, "relaxed_force_constant_N_per_m": 335, "ligand's_intrinsic_charge_e": -0.08}], "angles_degrees": {"C–Rh–C": [89], "C–Rh–Cp": [136]}, "centre's_charge_e": {"intrinsic": 0.55, "Bader": 0.47}, "dipole_moment_D": 2.77, "highest_filled_level_eV": -6.05, "orbital_gap_eV": 4.96, "zero_point_energy_kJ_per_mol": 266.1, "entropy_at_298_K_J_per_mol_K": 407, "strongest_harmonic_infrared_bands_[cm⁻¹,km/mol]": [[525, 51], [604, 31], [810, 79], [2085, 894], [2145, 893]], "atoms_Å": "Rh 0.000 0.000 0.000; C 1.302 -0.557 1.795; C -0.069 -0.631 2.143; C -0.682 -1.687 1.388; C 0.288 -2.209 0.524; C 1.506 -1.479 0.741; H 2.034 0.114 2.212; H -0.559 -0.041 2.902; H -1.710 -2.000 1.461; H 0.147 -3.001 -0.194; H 2.439 -1.658 0.231; C 0.555 0.410 -1.712; O 0.901 0.667 -2.769; C -1.216 1.383 -0.114; O -1.965 2.242 -0.185"}}, {"species": "RhCp(CO)", "name": "carbonyl(cyclopentadienyl)rhodium", "formula": "C6H5ORh", "spin": "singlet", "spins_tried": ["singlet", "triplet"], "electronic_energies_of_other_low_spins_over_this_one_kJ_per_mol": {"triplet": {"ωB97M-V": 8.7, "PBE0-D3(BJ)": 3.5, "r²SCAN-D4": 1.0, "ωB97M(2)": 16.2}}, "starts_relaxed": {"by the learned potential": 82, "by DFT, until clearly higher": 2}, "in_PBE0-D3(BJ)": {"bonds_to_the_centre": [{"ligand": "Cp", "count": 1, "binds": "by 5 of its 5 possible donor atoms", "distances_Å": {"Rh–C": [2.115, 2.259, 2.259, 2.307, 2.308]}, "sum_of_those_bonds'_orders": 1.35, "ligand's_intrinsic_charge_e": -0.33}, {"ligand": "CO", "count": 1, "distances_Å": {"Rh–C": 1.829}, "bond_order": 1.17, "relaxed_force_constant_N_per_m": 320, "ligand's_intrinsic_charge_e": -0.15}], "angles_degrees": {"C–Rh–Cp": [137]}, "centre's_charge_e": {"intrinsic": 0.49, "Bader": 0.39}, "dipole_moment_D": 2.36, "highest_filled_level_eV": -5.4, "orbital_gap_eV": 2.83, "zero_point_energy_kJ_per_mol": 239.7, "entropy_at_298_K_J_per_mol_K": 364, "strongest_harmonic_infrared_bands_[cm⁻¹,km/mol]": [[565, 19], [788, 72], [1030, 21], [1388, 12], [2065, 1076]], "atoms_Å": "Rh 0.000 0.000 0.000; C 1.709 1.435 -0.586; C 0.484 2.105 -0.661; C -0.117 2.011 0.646; C 0.835 1.415 1.550; C 1.925 1.011 0.772; H 2.392 1.267 -1.405; H 0.049 2.567 -1.531; H -1.059 2.452 0.933; H 0.705 1.276 2.610; H 2.794 0.477 1.127; C -1.739 -0.560 0.103; O -2.834 -0.896 0.172"}}, {"species": "CO", "name": "carbon monoxide", "formula": "CO", "smiles": "[C-]#[O+]", "spin": "singlet"}], "notes_on_the_results": {"doubts": ["The DFT code warned of RhCp(CO) in r²SCAN-D4 (changed spin), so that method's value is less sure.", "In ωB97M-V the triplet of RhCp(CO) is only 9 kJ/mol higher, which is too little to be sure of its spin."]}, "run_times": ["search over shapes, conformers and spins, with the learned potential OrbMol-v2, 3 runs (2 to 15 atoms): 11 to 181 s each on 4 vCPUs (AMD EPYC, Intel Xeon).", "PBE0-D3(BJ) relaxations and vibrations, in the DFT code, 2 runs (13 to 15 atoms): 252 to 498 s each on 8 vCPUs (AMD EPYC).", "single points in four functionals, with PBE0's charges and bond orders, in the DFT code, 3 runs (13 to 15 atoms): 108 to 234 s each on 8 vCPUs (AMD EPYC).", "PBE0-D3(BJ) relaxations and vibrations, in the DFT code (2 atoms): 6 s on 4 vCPUs (AMD EPYC).", "single points in four functionals, with PBE0's charges and bond orders, in the DFT code (2 atoms): 9 s on 4 vCPUs (AMD EPYC).", "PBE0 single points without and with spin–orbit coupling, in the DFT code (15 atoms): 9 s on 8 vCPUs (AMD EPYC).", "CCSD(T) in a triple-zeta basis, and MP2 in a quadruple-zeta one, in the DFT code, 2 runs (13 to 15 atoms): 193 to 462 s each on 16 vCPUs (AMD EPYC).", "PBE0 single points without and with spin–orbit coupling, in the DFT code, 2 runs (2 to 13 atoms): 3 to 126 s each on 4 vCPUs (AMD EPYC).", "CCSD(T) in a triple-zeta basis, and MP2 in a quadruple-zeta one, in the DFT code (2 atoms): 3 s on 4 vCPUs (AMD EPYC).", "PBE0-D3(BJ) single points of the two unrelaxed fragments, in the DFT code (13 atoms): 58 s on 4 vCPUs (AMD EPYC)."]}